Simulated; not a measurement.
{"formula": "GdScCl6", "space_group": "C2", "property": "refractive index and optical absorption", "method": {"name": "r²SCAN+rVV10 by independent particles, moved to HSE06's gap, without excitons, local fields, phonons or spin–orbit coupling", "program": "dft", "known_error": "We have no test on magnets, and in our tests on 54 other crystals with direct gaps over 1.2 eV, it missed the refractive index measured below the gap by 3% on average."}, "notes": ["In a magnet one shift for all transitions is crude, and those within an ion's own shell, which colour many such crystals, are missing. Local fields would lower the index and the absorption most for light polarised perpendicular to its layers. In our tests on four layered semiconductors, that index less the one within the layers was 0.2 to 0.6 too high, so a large birefringence may be half the real one, and a small one many times too small or of the wrong sign. r²SCAN+rVV10 misplaces the f levels of Gd, so the transitions from or to them are unreliable.", "The onsets rest on HSE06's gap, which is too narrow in such halides, and leave out excitons, which lower a real edge and so take back part of that error. In our tests on five, that gap lay from 1.5 eV under the measured edge of absorption to 0.3 above it.", "The remaining notes are on the crystal's structure and ground state.", "The gap of a halide in r²SCAN+rVV10 is typically 25 to 35% too narrow, by our tests.", "r²SCAN+rVV10 can choose the wrong magnetic order, or give one to a crystal that really has none."], "caution": "The crystal's structure or ground state is in some doubt; see the notes after the results.", "values": {"refractive_index_at_long_wavelengths": 1.78, "electronic_permittivity": 3.18, "refractive_index_at_589_nm": 1.82, "refractive_index_at_589_nm_by_polarisation": {"perpendicular to the ab plane": 1.79, "along a": 1.83, "along b": 1.83}, "birefringence_at_long_wavelengths": 0.038, "birefringence_at_589_nm": 0.041, "abbe_number": 33, "onset_of_direct_absorption_at_1_per_μm_eV": 5.37, "onset_above_band_gap_eV": 0.16, "onset_of_direct_absorption_at_10_per_μm_eV": 5.62, "direct_absorption_at_589_nm_per_μm": 0, "efficiency_of_an_ideal_solar_cell_0.5_μm_thick_by_direct_absorption_percent": 0.0}, "structure": {"cell": {"a": 6.66, "b": 11.52, "c": 6.281, "beta": 110.69}, "sites": [["Gd", "2a", 0, 0, 0], ["Sc", "2a", 0, 0.6677, 0], ["Cl", "4c", 0.2221, 0.8237, 0.2487], ["Cl", "4c", 0.2282, 0.6622, 0.7606], ["Cl", "4c", 0.2432, 0.5167, 0.2441]], "relaxed_in": "r²SCAN+rVV10", "starting_structure": "a calculated one from the Open Quantum Materials Database"}, "ground_state": {"method": "r²SCAN+rVV10", "program": "dft", "energy_above_hull_meV_per_atom": 37, "magnetic_order": "ferromagnetic", "kind_of_order_is_decided_in_this_method": false}, "notes_on_the_results": {"notes": ["Every transition is moved up by 1.13 eV, which makes the least direct gap 5.32 eV, as in HSE06. The band gap in HSE06 is 5.21 eV, and without phonons nothing is absorbed between the two.", "The transition across r²SCAN+rVV10's least direct gap, at Γ, is weak: its Kane energy 2|p|²/m is 0.05 eV, as a mean over polarisations. That is summed over the 4 transitions within about 0.03 eV of the lowest. The first transition at that point whose mean Kane energy is 1 eV or more lies 0.54 eV higher.", "The polarisations' onsets lie close together: their spread, from where one reaches 1 per μm to where all do, is 0.07 eV.", "Up to 12 eV, the mean ε₂, smoothed by 0.1 eV, has peaks of 4.0 at 6.1 eV, 3.4 at 7.6 eV, 4.1 at 9.2 eV and 2.9 at 10.3 eV.", "The remaining notes are on the crystal's structure and ground state.", "The magnetic order is undecided, since the lowest states are too close to rank with confidence.", "The gap depends on the order: in r²SCAN+rVV10 and on the same k-points, another state, with opposed spins and no net moment, has a gap that is 0.07 eV wider."]}, "run_times": {"this_property": ["HSE06 single point with band energies (8 atoms, 3×3×3 k-mesh, bands at 7 k-points, spin-polarised): 14 s on 16 vCPUs (AMD EPYC).", "r²SCAN+rVV10 single point with independent-particle optics (8 atoms, 192 k-points, 97 bands, k·p interpolation between the k-points, spin-polarised): 31 s on 16 vCPUs (AMD EPYC).", "r²SCAN+rVV10 single point with independent-particle optics (8 atoms, 192 k-points, 1 k-point for the optics, 38 empty bands, spin-polarised): 36 s on 16 vCPUs (AMD EPYC).", "Together these used 22 vCPU-minutes."]}}